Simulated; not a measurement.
{"material": "amorphous SiO₂/largely crystalline HfO₂ with an oxide layer of 50% Ce and 50% W", "family": "dipole layers between amorphous silica and largely crystalline hafnia", "design": {"dopant": "Ce", "codopant": "W", "share": 50}, "added_cations_1e14_per_cm2": {"Ce": 3.63, "W": 3.63}, "method": "Learned potentials made this structure. NEP89 quenched the two films, and PET-MAD relaxed them, and then, with every mass set to 25 u, melted the middle of the stack at 5000 K, held it at 3200 K for 4.5 ps, cooled it to 1400 K in 9 ps and then to 100 K, and relaxed it. r²SCAN at 500 eV (PAW, Γ point, dipole correction) then relaxed it for up to 12 steps, towards 0.12 eV/Å. Atoms tagged 0 stayed where the potentials put them, and those tagged 2 moved as one body. The undoped stacks' and crystalline oxides' values were calculated beforehand in the DFT code, with the same PAW files. A threshold shift is the vacuum step of a blank, which is the same stack with a layer of HfO₂, less this stack's.", "check_against_measurements": "This method missed its check: for six elements, differences between mean shifts were 0.32 V off, where 0.25 was allowed and predicting no change gives 0.44. That supports a large change's direction, and not its size. The other quantities are unchecked. No measured shift was compared for Ce. No measured shift was compared for W.", "limits": "There is no silicon channel, gate metal or fixed charge, and the layer was put at the interface by hand. The potentials have no explicit long-range electrostatics. PET-MAD's energies favour large dipoles more than r²SCAN's do, so it probably exaggerates differences between layers. The slab's free faces can set its gap. The melt's height is fixed by an assumed volume for each oxide, which the added thickness mostly repeats.", "note": "This is one small glass. Its step scatters from glass to glass by 0.6 to 1.2 V, depending on the layer, so only the mean of many is a prediction. A state's shares are as the DFT code divides it among the atoms, and another division would give other shares.", "zero_of_the_shifts": "The blank only adds HfO₂ to HfO₂, which should shift nothing, yet its vacuum step lies 0.26 ± 0.05 V from that of the stack with no layer, for an unknown cause. So the zero of these shifts is unsure by about that much, and those from the blank were mostly more negative than the measured ones.", "threshold_shift_of_all_cells_V": {"mean": -0.465, "standard_error": 0.059, "cells": 124, "mean_from_the_stack_with_no_layer": -0.196}, "r2SCAN": {"vacuum_step_hafnia_less_silica_eV": -0.971, "slab_gap_eV": 1.855, "highest_filled_state_shares": {"Si": 0.0, "O": 0.93, "Hf": 0.05, "W": 0.0, "Ce": 0.02}, "lowest_empty_state_shares": {"Si": 0.0, "O": 0.03, "Hf": 0.0, "W": 0.0, "Ce": 0.96}, "threshold_shift_V": -0.895, "largest_force_left_eV_per_angstrom": 0.115, "dopants": {"Ce": {"effective_coordination_number": 4.93, "oxygen_bond_angstrom": 2.189, "share_of_its_oxygens_on_Si": 0.35, "share_of_its_oxygens_on_Hf": 0.4}, "W": {"effective_coordination_number": 4.61, "oxygen_bond_angstrom": 1.833, "share_of_its_oxygens_on_Si": 0.12, "share_of_its_oxygens_on_Hf": 0.65}}, "Si_O_Si_bridges": 42, "oxygens_on_one_Si": 12, "O_O_bonds": 0}, "structure_from_the_learned_potentials": {"cell_angstrom": [10.5, 10.5, 30.0], "elements": "Si O O O O Si O Si O O O O O O O O Si O O O O Si Si O Si Si Si Si O O O O O O O O O Si O O O Si Si O O O Si O Si Si Si Si O O Si O O O O O O O Si Si O O Si Si O Si O O O O O O O Hf O O O O O O Hf Hf Hf Hf Hf Hf Hf O O Hf Hf Hf Hf Hf Hf Hf Hf Hf Hf O O O O O Hf O O O Hf O O Hf O O O O O O O O O O O O O Hf O O Hf O O O O O Hf O O O O O W O O O W O O O Ce O O O O O O O W Ce O O Ce O O O Ce O W O", "tags": "0000011001100101111111111000100010000001101111100111010010010100111111102211121211121211122221211111122122122111212211122212221222112222111221121111111111111111111111111111", "positions_angstrom": [[9.438, 1.567, 7.251], [3.667, 6.087, 7.41], [10.252, 8.343, 5.63], [7.912, 2.169, 7.403], [0.241, 3.894, 8.532], [9.617, 4.794, 14.902], [2.904, 4.399, 16.43], [0.986, 3.529, 7.158], [6.335, 0.138, 7.165], [5.703, 6.026, 11.804], [4.661, 0.001, 10.506], [3.45, 8.221, 8.933], [4.907, 9.695, 5.273], [1.304, 2.045, 10.686], [9.073, 8.654, 8.129], [8.354, 3.215, 11.572], [9.224, 4.504, 12.039], [3.869, 2.453, 10.265], [1.524, 6.076, 9.482], [7.602, 6.153, 20.145], [0.743, 8.811, 12.555], [6.13, 7.147, 10.697], [7.165, 2.631, 12.523], [9.99, 4.218, 13.44], [0.136, 5.272, 9.399], [6.342, 1.71, 7.52], [2.511, 9.424, 8.343], [1.383, 8.343, 5.834], [6.089, 1.817, 11.664], [2.467, 2.821, 7.281], [5.47, 8.047, 7.213], [5.261, 2.635, 6.704], [7.496, 1.814, 16.399], [9.355, 0.16, 6.47], [1.267, 4.969, 6.484], [10.402, 2.577, 6.395], [9.43, 6.233, 8.87], [3.481, 10.419, 5.685], [10.253, 1.352, 8.644], [1.717, 10.252, 9.464], [5.052, 6.548, 9.585], [2.72, 5.62, 6.164], [3.584, 0.884, 13.884], [10.284, 4.882, 10.929], [6.042, 1.828, 9.082], [4.657, 10.294, 13.187], [2.662, 2.626, 11.338], [7.583, 8.795, 5.885], [6.082, 9.27, 6.35], [5.172, 1.534, 10.376], [4.708, 9.48, 11.762], [8.884, 7.649, 9.381], [2.229, 6.995, 5.4], [10.063, 0.169, 11.025], [9.071, 9.065, 6.541], [2.196, 9.582, 5.115], [2.282, 6.454, 13.004], [1.453, 8.596, 7.44], [3.56, 4.339, 5.497], [7.351, 7.287, 9.698], [3.37, 10.364, 7.325], [9.465, 8.198, 10.772], [4.518, 7.212, 8.222], [3.714, 2.834, 6.184], [8.152, 5.7, 12.333], [6.431, 6.336, 14.33], [9.872, 9.305, 11.901], [6.674, 5.483, 13.011], [2.57, 4.192, 11.591], [0.566, 0.823, 9.941], [3.051, 1.837, 12.692], [3.457, 1.497, 5.254], [0.329, 9.732, 22.859], [3.833, 1.958, 23.067], [0.21, 0.825, 18.925], [0.504, 3.671, 19.066], [5.547, 0.365, 20.611], [7.332, 0.486, 24.448], [9.08, 0.69, 21.003], [7.328, 9.732, 22.86], [7.604, 0.426, 18.697], [7.164, 9.866, 15.796], [2.005, 3.186, 21.214], [5.58, 6.893, 24.878], [7.444, 10.116, 20.749], [3.831, 0.484, 24.446], [1.721, 2.164, 19.303], [0.214, 10.085, 20.715], [5.813, 7.25, 19.645], [2.08, 8.323, 23.343], [9.081, 3.076, 23.363], [9.079, 4.45, 24.832], [2.082, 1.636, 24.883], [1.955, 7.308, 19.529], [5.581, 8.323, 23.343], [0.876, 10.373, 17.312], [8.562, 0.28, 14.693], [3.833, 2.674, 16.845], [3.904, 9.838, 20.794], [7.244, 4.263, 20.657], [3.875, 4.159, 20.664], [7.33, 5.742, 24.458], [3.83, 5.743, 24.457], [5.622, 3.942, 16.589], [9.08, 6.892, 24.878], [5.579, 9.697, 24.81], [5.64, 7.268, 17.571], [2.078, 4.45, 24.832], [5.582, 3.074, 23.364], [2.463, 5.624, 20.449], [0.629, 6.259, 18.035], [2.051, 8.511, 21.205], [0.33, 5.742, 24.456], [3.488, 3.165, 18.947], [3.828, 4.482, 22.878], [0.331, 0.486, 24.446], [9.166, 8.675, 21.11], [5.613, 3.213, 21.278], [0.542, 8.863, 18.977], [0.329, 4.484, 22.877], [5.58, 4.451, 24.832], [7.331, 4.484, 22.877], [5.494, 8.353, 21.289], [0.331, 1.961, 23.068], [9.083, 9.695, 24.811], [2.079, 6.892, 24.876], [2.252, 0.52, 20.492], [3.831, 7.206, 23.061], [0.329, 7.206, 23.06], [9.081, 8.321, 23.343], [5.083, 9.773, 17.275], [9.098, 3.715, 21.194], [2.082, 3.075, 23.363], [9.081, 1.635, 24.885], [7.33, 7.205, 23.06], [7.332, 1.96, 23.069], [8.944, 8.156, 17.089], [10.163, 0.228, 15.829], [0.43, 4.607, 20.775], [5.583, 1.635, 24.885], [2.082, 9.697, 24.811], [7.49, 3.402, 18.763], [3.026, 6.7, 17.695], [3.826, 9.731, 22.858], [6.57, 0.506, 17.31], [7.827, 1.718, 13.64], [2.208, 1.47, 17.367], [4.236, 7.92, 15.327], [7.319, 3.869, 17.024], [1.508, 6.94, 15.462], [4.189, 1.741, 15.109], [8.847, 9.56, 13.153], [9.13, 7.411, 19.091], [3.874, 8.366, 19.298], [9.176, 6.324, 14.945], [6.407, 3.903, 13.213], [6.029, 8.57, 11.465], [8.444, 3.846, 15.522], [7.764, 5.576, 17.325], [0.371, 4.501, 15.897], [1.605, 5.674, 16.637], [7.522, 7.399, 15.829], [5.328, 1.682, 17.826], [7.262, 8.615, 19.336], [2.891, 6.195, 11.118], [2.454, 9.151, 16.985], [0.101, 6.515, 20.414], [5.269, 5.359, 19.952], [2.342, 8.398, 13.822], [2.377, 10.461, 14.425], [4.076, 8.229, 17.037], [3.491, 8.424, 11.809]]}, "structure_after_r2SCAN": {"cell_angstrom": [10.5, 10.5, 30.0], "elements": "Si O O O O Si O Si O O O O O O O O Si O O O O Si Si O Si Si Si Si O O O O O O O O O Si O O O Si Si O O O Si O Si Si Si Si O O Si O O O O O O O Si Si O O Si Si O Si O O O O O O O Hf O O O O O O Hf Hf Hf Hf Hf Hf Hf O O Hf Hf Hf Hf Hf Hf Hf Hf Hf Hf O O O O O Hf O O O Hf O O Hf O O O O O O O O O O O O O Hf O O Hf O O O O O Hf O O O O O W O O O W O O O Ce O O O O O O O W Ce O O Ce O O O Ce O W O", "tags": "0000011001100101111111111000100010000001101111100111010010010100111111102211121211121211122221211111122122122111212211122212221222112222111221121111111111111111111111111111", "positions_angstrom": [[9.438, 1.567, 7.251], [3.667, 6.087, 7.41], [10.252, 8.343, 5.63], [7.912, 2.169, 7.403], [0.241, 3.894, 8.532], [9.708, 4.558, 14.893], [3.038, 4.128, 16.489], [0.986, 3.529, 7.158], [6.335, 0.138, 7.165], [5.776, 5.972, 11.797], [4.608, -0.046, 10.517], [3.45, 8.221, 8.933], [4.907, 9.695, 5.273], [1.335, 2.038, 10.67], [9.073, 8.654, 8.129], [8.41, 3.067, 11.578], [9.27, 4.367, 12.028], [3.924, 2.446, 10.394], [1.525, 6.055, 9.484], [7.764, 5.704, 20.198], [0.84, 8.684, 12.494], [6.136, 7.114, 10.697], [7.22, 2.488, 12.539], [10.058, 4.041, 13.404], [0.129, 5.264, 9.399], [6.342, 1.71, 7.52], [2.511, 9.424, 8.343], [1.383, 8.343, 5.834], [6.166, 1.655, 11.663], [2.467, 2.821, 7.281], [5.47, 8.047, 7.213], [5.261, 2.635, 6.704], [7.717, 1.511, 16.5], [9.355, 0.16, 6.47], [1.267, 4.969, 6.484], [10.402, 2.577, 6.395], [9.43, 6.233, 8.87], [3.481, 10.419, 5.685], [10.253, 1.352, 8.644], [1.724, 10.25, 9.46], [5.043, 6.538, 9.591], [2.72, 5.62, 6.164], [3.556, 0.767, 13.922], [10.294, 4.828, 10.916], [6.003, 1.791, 9.079], [4.616, 10.197, 13.193], [2.664, 2.576, 11.412], [7.583, 8.795, 5.885], [6.082, 9.27, 6.35], [5.189, 1.469, 10.405], [4.681, 9.411, 11.758], [8.882, 7.648, 9.38], [2.229, 6.995, 5.4], [10.126, 0.136, 11.043], [9.071, 9.065, 6.541], [2.196, 9.582, 5.115], [2.386, 6.346, 13.081], [1.453, 8.596, 7.44], [3.56, 4.339, 5.497], [7.348, 7.282, 9.692], [3.37, 10.364, 7.325], [9.471, 8.185, 10.769], [4.518, 7.212, 8.222], [3.714, 2.834, 6.184], [8.211, 5.564, 12.342], [6.507, 6.184, 14.346], [9.966, 9.254, 11.904], [6.727, 5.371, 12.997], [2.558, 4.139, 11.675], [0.579, 0.821, 9.938], [2.979, 1.733, 12.759], [3.457, 1.497, 5.254], [0.506, 9.249, 22.961], [4.011, 1.475, 23.169], [0.395, 0.393, 19.039], [0.675, 3.218, 19.193], [5.717, -0.093, 20.743], [7.51, 0.003, 24.549], [9.246, 0.199, 21.087], [7.505, 9.248, 22.962], [7.715, 0.027, 18.789], [7.329, 9.619, 15.789], [2.187, 2.73, 21.321], [5.757, 6.409, 24.98], [7.605, 9.631, 20.85], [4.009, 0.001, 24.548], [1.907, 1.728, 19.423], [0.39, 9.609, 20.815], [5.965, 6.812, 19.708], [2.258, 7.84, 23.445], [9.258, 2.593, 23.465], [9.256, 3.967, 24.934], [2.259, 1.153, 24.985], [2.104, 6.862, 19.635], [5.758, 7.839, 23.445], [1.003, 10.042, 17.372], [8.676, 0.185, 14.769], [3.931, 2.393, 16.939], [4.076, 9.383, 20.905], [7.423, 3.828, 20.752], [4.053, 3.729, 20.778], [7.507, 5.259, 24.559], [4.007, 5.26, 24.559], [5.788, 3.629, 16.692], [9.257, 6.408, 24.98], [5.756, 9.214, 24.912], [5.728, 6.818, 17.629], [2.256, 3.967, 24.934], [5.759, 2.591, 23.466], [2.625, 5.184, 20.56], [0.743, 5.809, 18.081], [2.222, 8.044, 21.305], [0.507, 5.259, 24.558], [3.649, 2.775, 19.038], [4.006, 3.999, 22.98], [0.509, 0.003, 24.548], [9.329, 8.194, 21.201], [5.791, 2.771, 21.374], [0.703, 8.416, 19.064], [0.507, 4.001, 22.978], [5.757, 3.968, 24.933], [7.508, 4.001, 22.979], [5.667, 7.877, 21.382], [0.508, 1.478, 23.169], [9.261, 9.212, 24.913], [2.256, 6.409, 24.978], [2.423, 0.066, 20.615], [4.008, 6.723, 23.163], [0.507, 6.722, 23.161], [9.258, 7.838, 23.445], [5.364, 9.335, 17.402], [9.266, 3.26, 21.294], [2.26, 2.592, 23.465], [9.259, 1.151, 24.987], [7.507, 6.722, 23.162], [7.51, 1.477, 23.17], [9.07, 7.856, 17.157], [10.283, -0.025, 15.908], [0.606, 4.161, 20.888], [5.761, 1.152, 24.987], [2.259, 9.214, 24.913], [7.667, 3.065, 18.824], [3.113, 6.387, 17.753], [4.003, 9.248, 22.96], [6.734, 0.164, 17.37], [7.846, 1.585, 13.686], [2.336, 1.144, 17.439], [4.332, 7.681, 15.402], [7.492, 3.548, 17.086], [1.61, 6.756, 15.561], [4.221, 1.574, 15.142], [8.996, 9.522, 13.189], [9.291, 6.969, 19.148], [4.044, 7.948, 19.39], [9.261, 6.083, 14.973], [6.438, 3.787, 13.158], [6.024, 8.534, 11.466], [8.566, 3.588, 15.532], [7.939, 5.265, 17.396], [0.52, 4.246, 15.807], [1.717, 5.39, 16.637], [7.625, 7.14, 15.915], [5.457, 1.318, 17.813], [7.425, 8.164, 19.402], [2.869, 6.129, 11.142], [2.654, 8.9, 17.113], [0.264, 6.056, 20.475], [5.427, 4.937, 20.074], [2.385, 8.268, 13.886], [2.378, 10.321, 14.504], [4.214, 7.88, 17.131], [3.504, 8.317, 11.814]]}, "run_times": ["melt and quench of 2 cells with the learned potential PET-MAD, 64 runs (172 atoms): 3,196 to 5,453 s each on 4 vCPUs (AMD EPYC).", "r²SCAN relaxation, 128 runs (172 atoms): 432 to 8,788 s each on 16 vCPUs (AMD EPYC, Intel Xeon).", "HSE06 single point, 4 runs (172 atoms): 599 to 1,943 s each on 16 vCPUs (AMD EPYC, Intel Xeon)."]}